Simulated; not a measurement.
{"formula": "CaPd4Zn2In", "space_group": "R-3m", "property": "relaxed structure and formation energy", "method": {"name": "r²SCAN", "program": "dft", "known_error": "On alloys and other crystals with few anions or none in our tests, it missed measured formation enthalpies by 0.05 eV per atom and volumes by 1.5% on average. Its competing phases and elements may have used any of our builds. Put on one zero, their energies agreed within 0.13 meV per atom in nine of ten, but about one magnetic run in fifty ended in another state."}, "notes": ["A learned potential took the relaxation's first steps, and DFT finished it. No distortion of lower symmetry was looked for, except any that an order of spins or orbitals brings, so the crystal may be unstable against one.", "The hull is built from a list of measured and predicted phases of these elements, in the same method. Most of those were relaxed by a learned potential and then loosely by DFT, which in a few left the potential's cell as it was.", "In our tests the cohesive energies of 22 transition metals missed by 0.4 eV per atom on average, and a compound carries its elements' errors in proportion.", "The states at the Fermi level are averaged over about 0.1 eV.", "A label such as Pd1 counts that element's sites, in the structure's order.", "Our list of phases has no other structure of this formula, so none was compared."], "caution": "Some of these results are doubtful; see the notes after them.", "structure": {"cell": {"a": 4.527, "c": 22.292}, "sites": [["Ca", "3a", 0, 0, 0], ["Pd", "6c", 0, 0, 0.1289], ["Pd", "6c", 0, 0, 0.3813], ["Zn", "6c", 0, 0, 0.2519], ["In", "3b", 0, 0, 0.5]], "relaxed_in": "r²SCAN", "before_relaxation": {"source": "a calculated one from the Alexandria database", "space_group": "R-3m", "cell": {"a": 4.582, "c": 22.462}, "sites": [["Ca", "3a", 0, 0, 0], ["Pd", "6c", 0, 0, 0.1294], ["Pd", "6c", 0, 0, 0.3807], ["Zn", "6c", 0, 0, 0.2523], ["In", "3b", 0, 0, 0.5]]}}, "values": {"formation_energy_eV_per_atom": -0.556, "energy_above_hull_meV_per_atom": 110, "cohesive_energy_eV_per_atom": 3.53, "band_gap_eV": 0.0, "states_at_fermi_level_per_eV_per_atom": 0.42, "unenhanced_sommerfeld_coefficient_mJ_per_K2_per_mol_of_atoms": 0.99, "density_g_per_cm3": 8.96, "volume_Å3_per_atom": 16.48, "magnetic_order": "none", "dimensions_of_bonding": 3, "is_polar": false, "nearest_neighbours_Å": {"Pd–In": 2.65, "Pd–Zn": 2.72, "Ca–Pd": 2.82}, "neighbours": {"Ca": "8 Pd (6 at 2.82 and 2 at 2.87 Å) and 6 Zn at 3.18 Å", "Pd1": "4 Zn (1 at 2.74 and 3 at 2.82 Å), 3 In at 2.75 Å, 1 Ca at 2.87 Å and 6 Pd (3 at 3.11 and 3 at 3.18 Å)", "Pd2": "1 In at 2.65 Å, 4 Zn (3 at 2.72 and 1 at 2.88 Å), 3 Ca at 2.82 Å and 3 Pd at 3.18 Å", "Zn": "8 Pd at 2.72 to 2.88 Å and 3 Ca at 3.18 Å", "In": "8 Pd (2 at 2.65 and 6 at 2.75 Å) [cube]"}, "shortest_distances_of_other_pairs_Å": {"Zn–In": 3.23}, "lowest_mixture_of_other_formulas": [{"formula": "PdZn", "space_group": "P4/mmm", "share_of_atoms": 0.438, "formation_energy_eV_per_atom": -0.596, "structure_is_from": "the Materials Project"}, {"formula": "CaPd3In2", "space_group": "P6mm", "share_of_atoms": 0.375, "formation_energy_eV_per_atom": -0.715, "structure_is_from": "our own calculations"}, {"formula": "Ca2Pd3Zn", "space_group": "R-3m", "share_of_atoms": 0.188, "formation_energy_eV_per_atom": -0.733, "structure_is_from": "Alexandria"}], "energy_above_that_mixture_meV_per_atom": 110}, "notes_on_the_results": {"notes": ["In a separate calculation of its elastic constants at 0 K, a strain lowered the structure's energy, so it came out mechanically unstable. These values are for it undistorted.", "The formation energy is relative to fcc Ca, fcc Pd (ferromagnetic in r²SCAN, unlike the real metal; the moments lower that metal by about 10 meV per Pd atom), hcp Zn and tetragonal In.", "No lower state came from starting with parallel spins."]}, "run_times": {"relaxation_and_ground_state": ["The learned potential PET-MAD, first guess at the structure, which DFT may not use (8 atoms): 12 s on 4 vCPUs (AMD EPYC).", "r²SCAN single point, 5 runs (8 atoms): from 10 s (256 k-points, light settings) to 26 s (864 k-points) on 4 vCPUs (Intel Xeon), summing to 84 s.", "r²SCAN relaxation (8 atoms, 256 k-points, 6 steps): 25 s on 4 vCPUs (Intel Xeon).", "r²SCAN single point with band energies (8 atoms, 392 k-points, bands at 180 k-points): 12 s on 16 vCPUs (Intel Xeon).", "Together these used 11 vCPU-minutes."]}}